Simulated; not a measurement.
{"formula": "CuZn", "space_group": "Pm-3m", "property": "orbital make-up of the electronic states", "method": {"name": "r²SCAN, with Löwdin's projections of the states", "program": "our DFT code", "known_error": "In our tests on 61 crystals, our DFT code and VASP agreed within 0.05 eV on a centre and 1 point on a share nine times in ten, but another choice of orbitals often changes a share by 10 to 60% of itself, and typically moves a centre by 0.1 eV, or by 0.3 for an early metal's d and 0.7 for a metal's p."}, "notes": ["Our DFT code projects the states on free atoms' orbitals, made orthogonal by Löwdin's method, and our own script averages over energy, so counts and shares are approximate.", "A shell's centre is the mean energy of the middle 80% of its filled states, over all its element's atoms, and its marks are the means around their 10% and 90% points. Its count includes its share of the bonds, so a formally empty shell has one too.", "In our tests against measurement (in arXiv:1505.05245 and arXiv:2007.11150), r²SCAN put the d states of Zn and Cd 1.6 to 3.2 eV too high.", "Energies are from the Fermi level, and states are counted down to −12 eV, or −17 for Zn 3d. A shell may have gaps between its marks, so its centre is a mean and needn't be a level. Weight in a distant band can pull a mark far out, and the centre too.", "Densities of states are of both spins, and are converged to about 5%, except beside narrow peaks and in dips. Those at the Fermi level are averaged over about 0.1 eV, so beside a steep edge they take in its tail."], "caution": "Some of these results are doubtful; see the notes after them.", "values": {"filled_shells": {"Cu 3d": {"electrons_per_atom": 9.8, "centre_eV": -3.42, "lower_mark_eV": -4.6, "upper_mark_eV": -2.6}, "Zn 3d": {"electrons_per_atom": 10.0, "centre_eV": -7.74, "lower_mark_eV": -8.2, "upper_mark_eV": -7.1}}, "states_at_the_fermi_level_per_eV_per_atom": 0.23, "mean_states_per_eV_per_atom_in_ranges_from_the_fermi_level": {"−1.5 to 0 eV": 0.3, "−0.3 to 0 eV": 0.25, "0 to 0.3 eV": 0.23, "0 to 1.5 eV": 0.19}, "shares_at_the_fermi_level_percent": {"Cu 3d": 15, "Zn 3d": 1, "the rest": 84}, "states_at_the_fermi_level_per_eV_per_atom_of_its_element": {"Cu 3d": 0.067, "Zn 3d": 0.006}}, "structure": {"cell": {"a": 2.919}, "sites": [["Cu", "1a", 0, 0, 0], ["Zn", "1b", 0.5, 0.5, 0.5]], "relaxed_in": "r²SCAN", "starting_structure": "a measured one from the Crystallography Open Database"}, "ground_state": {"method": "r²SCAN", "program": "our DFT code", "energy_above_hull_meV_per_atom": 2, "magnetic_order": "none"}, "notes_on_the_results": {"notes": ["Within 1.5 eV of the Fermi level the density of states, per eV and atom and averaged over about 0.1 eV, is highest (0.38) at the lower end of that range. Within 1.5 eV of the Fermi level it is lowest (0.15) at the upper end of that range.", "The rest of the states lies in shells that aren't named, such as most elements' outer s, or in no orbital, as between the atoms. At the Fermi level it is so large that the named shells are a poor description. Most metals' empty p shells aren't projected on, so their neighbours' counts and shares take in part of that weight.", "The remaining notes are on the crystal's structure and ground state.", "Learned potentials relaxed some other structures of this formula and put them higher, and DFT didn't calculate them, so one may still be lower."]}, "run_times": {"this_property": ["Our DFT code, r²SCAN single point with density of states (2 atoms, 12×12×12 k-mesh, 22×22×22 k-mesh for the density of states): 3 s on 4 vCPUs (AMD EPYC)."]}}